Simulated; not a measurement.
{"formula": "HoAu2", "space_group": "I4/mmm", "property": "relaxed structure and ground state", "method": {"name": "PBE", "program": "our DFT code", "in_general": "The crystal is relaxed with density functional theory in our DFT code, a plane-wave PAW code, using PBE, a GGA functional, with spin. DFT starts from a learned potential's guess (PET-MAD or PET-OMat) where that lies near the starting structure, and from the starting structure too where the guess goes far. A few collinear magnetic orders are tried wherever a moment survives, and the relaxation keeps the starting symmetry unless such an order lowers it. All this is at 0 K, for perfectly ordered crystals, without zero-point energy, spin–orbit coupling, a Hubbard U or long-range dispersion forces.", "caveats": ["Holding 4f in the core can leave false steps in formation energy against La and Lu, which keep it in the valence. We haven't measured them in PBE. A frozen 4f shell overstates the lanthanides' contraction. In our r²SCAN tests against measured cells, insulators' volumes were typically 2% too large with Pr or Nd and 1 to 2% too small with Dy to Tm, against 0.5% too large with Y, La or Lu.", "Our PAW files hold the 4f electrons of Ho in the core, as those of a trivalent ion, so its 4f moments and levels are left out unless a method treats that shell by name."]}, "notes": ["Ho is calculated as trivalent, with its 4f electrons held in the core, so their moment and levels are left out. Its PAW file is pslibrary's, regenerated by Quantum ESPRESSO 7.5's atomic code with an added f projector that was set by agreement with VASP.", "Holding 4f in the core can leave false steps in formation energy against La and Lu, which keep it in the valence. We haven't measured them in PBE. A frozen 4f shell overstates the lanthanides' contraction. In our r²SCAN tests against measured cells, insulators' volumes were typically 2% too large with Pr or Nd and 1 to 2% too small with Dy to Tm, against 0.5% too large with Y, La or Lu."], "values": {"volume_Å3_per_atom": 20.96, "density_g_per_cm3": 14.76, "formation_energy_eV_per_atom": -0.887, "band_gap_eV": 0.0, "magnetic_order_without_4f_moments": "none"}, "structure": {"cell": {"a": 3.731, "c": 9.031}, "sites": [["Ho", "2a", 0, 0, 0], ["Au", "4e", 0, 0, 0.3353]], "relaxed_in": "PBE", "starting_structure": "a measured one from the Crystallography Open Database", "before_relaxation": {"space_group": "I4/mmm", "cell": {"a": 3.677, "c": 8.94}, "sites": [["Ho", "2a", 0, 0, 0], ["Au", "4e", 0, 0, 0.333]]}}, "measured": ["Measured at an unlisted temperature: a = 3.677 Å and c = 8.940 Å (Atoji, The Journal of Chemical Physics, 1972; COD 1510419). The relaxed volume is 4.0% larger. In the measured cell, the relaxed fractional coordinates put every atom within 0.03 Å of its measured place."], "notes_on_the_results": {"notes": ["Relaxed HoAu₂: space group I4/mmm, 3 atoms in the primitive cell, 20.96 Å³ per atom, 14.76 g/cm³", "Neighbours: Ho has 10 Au at 3.03 Å and 4 Ho at 3.73 Å. Au has 5 Au (1 at 2.97 and 4 at 3.06 Å) and 5 Ho at 3.03 Å.", "Formation energy: −0.887 eV per atom, from hcp Ho (space group P6_3/mmc) and fcc Au (space group Fm-3m).", "Magnetism: no moments. No lower state came from starting with parallel spins. Ho's 4f moment is left out, since its 4f electrons are held in the core.", "Band gap (PBE): none, so it is a metal. The density of states at the Fermi level, averaged over about 0.1 eV, is 0.36 per eV per atom."]}, "run_times": {"this_calculation": ["Our DFT code, PBE single point, 4 runs (3 atoms): from 1 s (512 k-points, light settings) to 3 s (512 k-points, spin-polarised, light settings) on 4 vCPUs (AMD EPYC), summing to 8 s.", "Our DFT code, PBE relaxation, 2 runs (3 atoms): 6 s (600 k-points, 5 steps) and 20 s (3,888 k-points, 4 steps) on 4 vCPUs (AMD EPYC).", "Our DFT code, PBE single point with band energies (3 atoms, 864 k-points, bands at 336 k-points): 5 s on 4 vCPUs (AMD EPYC).", "Together these used 2.6 vCPU-minutes."]}}